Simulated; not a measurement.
{"material": "amorphous Al₀.₉La₀.₁O₁.₅ on monolayer MoS₂", "family": "amorphous insulators on monolayer channels", "design": {"channel": "MoS2", "host": "Al", "guest": "La", "share": 0.1, "nitrogen": 0}, "what": "band alignment of amorphous Al₀.₉La₀.₁O₁.₅ and monolayer MoS₂, as the mean of 12 stacks", "method": "A stack is periodic, with one perfect trigonal prismatic sheet of 12 formula units between the two faces of a film of the insulator. The film was melted and quenched alone by the learned potential PET-MAD, with every mass set to 25 u, and four hydrogens on each face, which extra anions balance (two H₂O in an oxide). Restraints kept it within 21 Å, the anions apart, and each hydrogen on an anion near its face. That potential, with D3's dispersion, laid the sheet on the film and set the stack's height. Then r²SCAN+rVV10 relaxed its atoms for up to about eight steps at Γ, and r²SCAN at one other k-point lined up the sheet and the film's middle by the potentials at their atoms. The insulator's edges are medians over 6 cells of the glass alone, which PET-MAD quenched and r²SCAN relaxed. They are from PBE0 with 1/ε∞ of exact exchange, in one snapshot of PET-MAD's zero-point and 300 K vibrations. The sheet is cut from the 2H crystal, as r²SCAN+rVV10 relaxes that. Its edges are the free sheet's in HSE06, each moved as spin–orbit coupling moves r²SCAN's. The code is our DFT code, but for the crystal, the spin–orbit shifts and the glass's ε∞, which are VASP's. VASP is version 6.6.1, in our patched build r9 for the channel, and our patched build r10 for the permittivity. Stacks and cells of the glass are tested by their structures, with limits of our own, and those that fail are left out of the means. A stack fails if its film flew apart in the melt, if its film is polarised, if it holds a molecule of N₂, or if it partly crystallised. A cell of the glass fails for either of the last two reasons, and also counts as partly crystallised if neighbouring cations' bond-order vectors q₆ overlap by over 0.5 on average. One with a bond between two anions is also run in r²SCAN on 2×2×2 k-points, and fails unless it has a gap of at least 0.5 eV there. Any that fail several tests are counted under only one. The method's own check against measurements was made without these tests. A film counts as polarised if its ions' formal charges, such as −2 for O, add up to a dipole of over 15 e Å, or if its potential varies by over 1 eV with depth. That potential is r²SCAN's at the atoms, less the bulk glass's, averaged over each of six layers 3 Å deep, and without the part that the two surfaces share in the median of this design's films. PET-MAD gives forces in two ways, as the gradient of its energy and by a quicker direct prediction, which needn't agree with it. The glass alone was quenched with the gradient. The stacks, and the glasses in the method's own check against measurements, were quenched with the direct forces. The optical permittivity is from r²SCAN in VASP.", "check_against_measurements": {"summary": "This method failed its check, against 20 barriers for holes by photoemission on MoS₂ and WS₂ of one or more layers. A change of insulator was 1.31 eV off (root mean square), where 0.5 was allowed and predicting no change gives 1.28. The values were 1.0 eV off, and the worst, one each of TiO₂ and ZnO, 2.5 eV. Three changes of channel on silica were 0.95 eV off, against 0.57. Six conduction edges by internal photoemission were from 0.4 eV too low to 1.4 eV too high. These figures are from before hydrogen was tethered to the anions in the melt. The channel's gap, which the barrier for electrons subtracts, is unchecked, as are the density, the permittivity and the bonds.", "properties": {}}, "caveats": ["A stack has a gap if r²SCAN gives it over 0.3 eV at its one k-point. The others are averaged in, and the mean is unsound if they are the majority.", "By our own rule, a cell is partly crystallised if its cations' strongest Bragg peak is over half a perfect crystal's. Glassy ones have 0.15 to 0.4 of it, and some lie between.", "The hybrid's gaps of these glasses can miss those of real films by about 2 eV either way. Silica's is 9.9 eV against a measured 8.9 (Afanas'ev and Stesmans, 2000).", "The quick quench leaves defects in some films, such as molecules of water, or silicon with under four anions."], "caution": "Some of these results are doubtful; see the notes after them.", "against_photoemission": "This very pair wasn't compared. In the check's Al₂O₃ on monolayer MoS₂, the insulator's conduction edge over the channel's valence edge is 0.31 eV above one group's measured value, and the barrier for holes is 0.61 eV below one group's measured value. In the check's Al₂O₃ on multilayer MoS₂, the barrier for holes is within 0.1 eV of the median of 2 series of measurements (whose values span 0.0 eV). This design may miss by another amount.", "percent_of_stacks_with_a_gap": 100.0, "channel_gap_ev": 2.088, "values": {"electron_barrier_ev": 2.446, "hole_barrier_ev": 2.535, "insulator_gap_ev": 7.07, "density_g_cm3": 3.393, "optical_permittivity": 2.827}, "standard_errors_of_sampling": {"electron_barrier_ev": 0.174, "hole_barrier_ev": 0.186, "insulator_gap_ev": 0.139, "density_g_cm3": 0.052, "optical_permittivity": 0.036}, "standard_deviation_between_stacks_ev": 0.554, "with_the_glass_edges_from": {"r2scan": {"electron_barrier_ev": 1.615, "hole_barrier_ev": 0.701}, "hse06": {"electron_barrier_ev": 1.867, "hole_barrier_ev": 1.533}, "dielectric_dependent_pbe0_at_rest": {"electron_barrier_ev": 2.559, "hole_barrier_ev": 2.608}}, "tests_of_the_structures": {"stacks": {"calculated": 16, "passed": 12, "polarised": 4}, "cells_of_the_glass": {"calculated": 6, "passed": 6}}, "estimate_for_four_sheets": {"how": "No such stack was calculated. Four free sheets' edges are placed by the potentials at their outermost sheet's atoms, in the monolayer's line-up. They are from a 6×6 k-mesh, which can widen the gap by about 0.1 eV.", "electron_barrier_ev": 2.454, "hole_barrier_ev": 3.075, "channel_gap_ev": 1.541}, "definitions": "The barrier for holes is the channel's valence edge less the insulator's, and that for electrons is the insulator's conduction edge less the channel's. By our own rule, the glass's valence edge passes over one filled level for every 20 anions, which in oxides usually puts it 0.2 to 0.7 eV under the highest, and with nitrogen can put it further. Its conduction edge passes over up to as many empty levels that are spread over fewer than ten atoms.", "notes_on_the_results": {"caveats": ["The barriers rest on the dipoles of the film's faces, which the potential and the assumed amount of hydrogen set, and the standard errors leave that out. The potential feels no long-range field, and nothing keeps a film unpolarised. So a stack's barriers are for the film's middle, between faces whose own can differ by up to 1 eV in the stacks that count. An insulator that is grown on a sheet may meet it quite differently, and its screening of the sheet's gap isn't included."]}, "run_times": ["r²SCAN and HSE06 on the channel in our DFT code, 2 runs (3 to 12 atoms): 8 to 30 s each on 16 vCPUs (AMD EPYC, Intel Xeon).", "melt and quench of the film with PET-MAD, 16 runs (142 atoms): 2,081 to 4,354 s each on 4 vCPUs (AMD EPYC).", "relaxation of the sheet on the film with PET-MAD and D3, 16 runs (178 atoms): 449 to 817 s each on 4 vCPUs (AMD EPYC).", "r²SCAN+rVV10 relaxation of the stack in our DFT code, 16 runs (178 atoms): 58 to 168 s each on 16 vCPUs (AMD EPYC, Intel Xeon).", "melt, quench and vibrations of the glass with PET-MAD, on its energy's gradient, 6 runs (120 atoms): 4,517 to 4,738 s each on 4 vCPUs (AMD EPYC).", "r²SCAN relaxation of the glass in our DFT code, 6 runs (120 atoms): 116 to 325 s each on 16 vCPUs (AMD EPYC, Intel Xeon).", "levels of the glass in our DFT code, once with HSE06 and twice with dielectric-dependent PBE0, 6 runs (120 atoms): 191 to 395 s each on 16 vCPUs (AMD EPYC, Intel Xeon)."]}